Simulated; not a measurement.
{"formula": "La3AuSnS7", "space_group": "P6_3", "property": "electric field gradients and quadrupole couplings", "method": {"name": "r²SCAN", "program": "dft", "known_error": "These runs use's own PAW data, which differ from the ground state's."}, "notes": ["The gradients are for atoms at rest. Vzz is the tensor's principal value of largest size. A coupling is the size of eQVzz/h, for the isotope's tabulated quadrupole moment Q (Stone, IAEA, INDC(NDS)-0833, 2021). A site's number counts its element's sites in the structure's order.", "Spin–orbit coupling is left out, which can move the gradients at and beside Au and Sn. In our tests it moved some heavy elements' by next to nothing, and Bi's in Bi₂Se₃ by over half.", "The remaining notes are on the crystal's structure and ground state.", "The gap in r²SCAN is typically 20 to 30% too narrow, by our tests."], "caution": "Some of these results are doubtful; see the notes after them.", "values": {"sites": {"La": {"Vzz_1e21_V_per_m2": 7.7, "asymmetry": 0.96, "isotope": "139La", "quadrupole_coupling_size_MHz": 38.4, "highest_NQR_line_MHz": 7.4}, "Au": {"Vzz_1e21_V_per_m2": 38.7, "asymmetry": 0.0, "Vzz_axis": "along c", "isotope": "197Au", "quadrupole_coupling_size_MHz": 512, "highest_NQR_line_MHz": 256}, "Sn": {"Vzz_1e21_V_per_m2": -4.39, "asymmetry": 0.0}, "S1": {"Vzz_1e21_V_per_m2": 13.2, "asymmetry": 0.0, "isotope": "33S", "quadrupole_coupling_size_MHz": 22.1, "highest_NQR_line_MHz": 11.1}, "S2": {"Vzz_1e21_V_per_m2": 12.8, "asymmetry": 0.08, "isotope": "33S", "quadrupole_coupling_size_MHz": 21.4, "highest_NQR_line_MHz": 10.7}, "S3": {"Vzz_1e21_V_per_m2": 7.77, "asymmetry": 0.34, "isotope": "33S", "quadrupole_coupling_size_MHz": 13.0, "highest_NQR_line_MHz": 6.64}}}, "structure": {"cell": {"a": 10.453, "c": 6.091}, "sites": [["La", "6c", 0.1312, 0.3579, 0], ["Au", "2a", 0, 0, 0.0366], ["Sn", "2b", "1/3", "2/3", 0.4216], ["S", "2b", "1/3", "2/3", 0.8089], ["S", "6c", 0.0947, 0.5776, 0.2548], ["S", "6c", 0.0996, 0.2656, 0.523]], "relaxed_in": "r²SCAN", "starting_structure": "a guess, made by putting other elements into another crystal's structure, and relaxing or resizing it with learned potentials"}, "ground_state": {"method": "r²SCAN", "program": "dft", "energy_above_hull_meV_per_atom": 0, "magnetic_order": "none"}, "notes_on_the_results": {"notes": ["By Löwdin's projections in the DFT code, Au's d orbitals hold 9.65 electrons, and dxy + dx²−y² − (dxz + dyz)/2 − dz² is −0.11, with z along the axis of Vzz. These counts move charge from anions to cations, so they compare only between sites with like neighbours, and to about 0.03 electron. A positive imbalance makes Vzz more positive, but uneven p orbitals, which aren't counted, often outweigh it.", "The gradient at Au is less sure than the known error says. Those of linear gold(I) were 11 to 38% too small, and those of square-planar gold(III) up to 1.9 mm/s off, most of all where the measured one is near zero.", "Where the asymmetry is near 1, Vzz's sign and axis say little."]}, "run_times": {"this_property": ["r²SCAN single point with electric field gradients (24 atoms, 96 k-points): 38 s on 4 vCPUs (Intel Xeon).", "r²SCAN single point (24 atoms, 96 k-points): 25 s on 16 vCPUs (AMD EPYC).", "Together these used 9.2 vCPU-minutes."]}}